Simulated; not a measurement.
{"material": "ScNi₂ on c-BN(001)", "family": "contacts to nitride semiconductors", "design": {"semiconductor": "c-BN", "face": "(001)", "contact": "ScNi2"}, "name": "ScNi₂ on c-BN(001)", "semiconductor": "c-BN", "semiconductor_face": "(001)", "contact": "ScNi2", "contact_structure": "relaxed from COD 1522484", "contact_space_group": "Fd-3m", "spin": "none, so any magnetic order is left out", "terminating_element": null, "segregated_element": null, "method": "Periodic cells of alternating semiconductor and contact, each with two interfaces and its own orientation of the contact, which takes the strain. The learned potential PET-MAD chose each cell's endings and arrangement. Our DFT code then relaxed all but the semiconductor's middle in r²SCAN (PAW, 480 eV). A barrier joins r²SCAN's Fermi level to the bulk's HSE06 band edges through the electrostatic potential in that middle, with spin–orbit coupling in the valence edge. It and the interface energy are means of the cell's two interfaces. The interface energy is against the bulk semiconductor and the strained contact, whose strain energy is the learned potential's, at the chemical potentials given, which are in the middle of any range that is left free, and against the pure element for any added atoms. That with no reservoir has each cell at the potentials that favour it least, of those that the two crystals allow. A relaxation has settled once its forces are under 0.12 eV/Å and the next step promises under 0.03 eV, or once they are under 0.35 eV/Å and two steps have gained under 0.03 eV.", "check_against_measurements": {"summary": "This method failed its comparison with measurements on such contacts. Against published electron barriers of 13 contacts on GaN and AlN, it was 1.16 eV off (root mean square), though studies of n-type and p-type layers differ by more than that among themselves. Within one study, the difference between two contacts was 1.00 eV off, which is worse than the 0.42 eV of predicting none. AlGaN₂, BN, most compounds and interface energies are unchecked. That comparison came before the search was made to favour stoichiometric faces, and a rerun of most of its cases was still worse than predicting none. The calculated gaps of GaN and AlN are 3.15 and 5.61 eV, against a measured 3.43 (Liu et al., MRS Proceedings) and 6.02 (Physical Review B 82, 075208, 2010). So these values are this method's, and aren't known to be a real contact's.", "properties": {}}, "notes": ["every interface is clean and at 0 K; the search lets the outer 3 to 4 Å of each crystal mix, which for a reactive metal can take up most or all of the contact, as that may be only 11 Å thick", "the search is short and can miss the lowest arrangement, and the barriers have no image lowering or band bending", "the k-mesh is shifted to leave out the zone's centre, so states at a band's very edge aren't sampled; a negative barrier means that the Fermi level lies in the band, and its size is rough", "VASP supplied the band edges' small steps from the k-mesh to the true extrema, and the spin–orbit shift", "in choosing the cells, any more or less N than a stoichiometric face has was priced at whichever end of the semiconductor's range of chemical potentials favours it least"], "electron_barrier_eV": 3.74, "hole_barrier_eV": 2.05, "hse06_band_gap_eV": 5.78, "interface_energy_J_per_m2": 2.7, "interface_energy_with_no_reservoir_J_per_m2": 3.1, "values_are": "means over the cells", "cells_without_a_result": 0, "barrier_standard_error_eV": 0.21, "barrier_standard_error_is": "from the difference between a cell's two interfaces", "chemical_potentials_against_the_elements_eV": {"B": -1.32, "N": -1.32, "Sc": -0.75, "Ni": -0.38}, "cells": [{"contact_face": "(311)", "contact_strains_percent": [5.5, -4.5], "area_angstrom2": 39.2, "formula": "B54N54Ni23Sc13", "electron_barrier_eV": 3.7, "hole_barrier_eV": 2.08, "interface_energy_J_per_m2": 2.59, "rough_electron_barriers_at_the_semiconductors_upper_and_lower_faces_from_the_field_in_its_middle_eV": [4.08, 3.32], "k_mesh": [6, 4, 1], "largest_force_eV_per_angstrom": 0.283, "relaxation_settled": true, "thickest_mixed_layer_angstrom": 0.0, "contact_atoms": 36, "contact_atoms_over_3.6_angstrom_from_the_semiconductors": 21, "structure_from_the_learned_potential": {"lattice_angstrom": [[-5.11, 0.0, 0.0], [-2.555, -7.665, 0.0], [3.163, 2.954, 29.365]], "species": ["Sc", "Ni", "Ni", "Ni", "Sc", "Ni", "Ni", "Ni", "Ni", "Sc", "Sc", "Sc", "B", "B", "B", "N", "N", "N", "N", "N", "N", "B", "B", "B", "B", "B", "B", "N", "N", "N", "N", "N", "N", "B", "B", "B", "B", "B", "B", "N", "N", "N", "N", "N", "N", "B", "B", "B", "B", "B", "B", "N", "N", "N", "N", "N", "N", "B", "B", "B", "B", "B", "B", "N", "N", "N", "N", "N", "N", "B", "B", "B", "B", "B", "B", "N", "N", "N", "N", "N", "N", "B", "B", "B", "B", "B", "B", "N", "N", "N", "N", "N", "N", "B", "B", "B", "B", "B", "B", "N", "N", "N", "N", "N", "N", "B", "B", "B", "B", "B", "B", "N", "N", "N", "N", "N", "N", "B", "B", "B", "Sc", "Sc", "Ni", "Ni", "Ni", "Ni", "Sc", "Ni", "Ni", "Ni", "Sc", "Ni", "Sc", "Ni", "Ni", "Ni", "Sc", "Ni", "Sc", "Ni", "Ni", "Ni", "Sc", "Ni"], "cartesian_positions_angstrom": [[-5.114, -0.934, -10.871], [-3.83, -6.314, -10.903], [-6.4, -6.307, -10.902], [-2.562, -2.504, -10.874], [-5.111, -3.874, -10.51], [-2.563, -0.4, -9.846], [-5.11, -5.782, -8.983], [-3.805, -2.297, -8.822], [-1.313, -2.296, -8.824], [-2.555, -4.771, -8.271], [-1.277, -0.026, -7.561], [-3.835, -0.025, -7.558], [-5.113, -2.543, -7.23], [-5.113, -5.151, -7.176], [-2.557, -2.507, -7.159], [-5.111, -3.85, -6.392], [-2.557, -6.387, -6.378], [-2.556, -3.756, -6.331], [-5.112, -1.358, -6.278], [-5.111, -6.345, -6.278], [-2.556, -1.292, -6.273], [-3.808, -3.837, -5.44], [-1.301, -3.828, -5.442], [-6.422, -6.368, -5.435], [-3.799, -6.37, -5.435], [-1.272, -1.293, -5.371], [-3.838, -1.295, -5.372], [-3.82, -5.102, -4.526], [-6.4, -5.096, -4.532], [-6.394, -7.662, -4.504], [-3.828, -7.661, -4.5], [-1.274, -2.568, -4.498], [-3.836, -2.572, -4.502], [-5.112, -5.106, -3.62], [-5.108, -2.561, -3.598], [-2.552, -5.105, -3.612], [-2.555, -2.561, -3.597], [-2.556, 0.003, -3.6], [0.001, 0.004, -3.598], [-5.11, -3.832, -2.71], [-5.11, -1.278, -2.71], [-2.555, -3.832, -2.71], [-2.555, -1.278, -2.71], [-5.11, -6.387, -2.71], [-2.555, -6.387, -2.71], [-3.832, -6.387, -1.807], [-3.832, -3.832, -1.807], [-6.387, -6.387, -1.807], [-1.278, -3.832, -1.807], [-1.278, -1.278, -1.807], [-3.832, -1.278, -1.807], [-3.832, -5.11, -0.903], [-3.832, -2.555, -0.903], [-6.387, -5.11, -0.903], [-1.278, -2.555, -0.903], [-1.278, 0.0, -0.903], [-3.832, 0.0, -0.903], [0.0, 0.0, 0.0], [-2.555, -5.11, 0.0], [-2.555, 0.0, 0.0], [-5.11, -5.11, 0.0], [-5.11, -2.555, 0.0], [-2.555, -2.555, 0.0], [-2.555, -6.387, 0.903], [-2.555, -3.832, 0.903], [-5.11, -6.387, 0.903], [-5.11, -3.832, 0.903], [-5.11, -1.278, 0.903], [-2.555, -1.278, 0.903], [-3.832, -1.278, 1.807], [-6.387, -6.387, 1.807], [-1.278, -1.278, 1.807], [-3.832, -6.387, 1.807], [-3.832, -3.832, 1.807], [-1.278, -3.832, 1.807], [-3.832, 0.0, 2.71], [-6.387, -5.11, 2.71], [-1.278, 0.0, 2.71], [-3.832, -5.11, 2.71], [-3.832, -2.555, 2.71], [-1.278, -2.555, 2.71], [-2.553, -2.554, 3.606], [-2.554, -0.005, 3.611], [-5.111, -2.556, 3.611], [0.001, -0.002, 3.605], [-2.553, -5.106, 3.61], [-5.11, -5.107, 3.606], [-2.551, -6.391, 4.505], [-2.557, -3.825, 4.515], [-5.115, -6.387, 4.504], [-5.116, -1.276, 4.514], [-2.557, -1.284, 4.516], [-5.109, -3.834, 4.516], [-3.831, -6.389, 5.391], [-6.388, -6.394, 5.408], [-3.832, -3.817, 5.419], [-1.277, -3.824, 5.414], [-3.836, -1.282, 5.418], [-1.281, -1.292, 5.418], [-3.82, -5.121, 6.289], [-3.83, -7.662, 6.294], [-6.382, -5.112, 6.308], [-1.278, -2.568, 6.329], [-3.835, -2.535, 6.327], [-6.392, -7.666, 6.32], [-5.092, -5.131, 7.191], [-5.1, -7.667, 7.207], [-2.548, -5.12, 7.211], [-0.018, 0.005, 7.222], [-2.559, -2.551, 7.251], [-5.107, -2.544, 7.26], [-5.029, -3.837, 8.089], [-2.523, -1.272, 8.116], [-2.566, -3.844, 8.118], [-5.084, -6.388, 8.124], [-2.574, -6.384, 8.133], [-5.185, -1.266, 8.151], [-3.811, -4.017, 8.875], [-3.837, -6.379, 8.961], [-1.323, -1.186, 8.977], [-3.835, -0.216, 9.439], [-6.252, -4.79, 9.491], [-3.541, -5.069, 10.519], [-3.934, -7.558, 10.562], [-1.785, -2.175, 10.937], [-7.125, -6.532, 11.608], [-4.44, -2.917, 11.795], [-1.918, -4.311, 12.209], [-3.142, -0.629, 12.326], [-0.541, -0.714, 12.562], [-4.643, -5.896, 12.625], [-1.963, -2.365, 13.431], [-7.111, -6.508, 14.186], [-5.794, -4.115, 14.355], [-1.963, -0.279, 14.453], [-3.24, -4.128, 14.34], [-4.453, -1.732, 14.683], [-4.52, -5.833, 15.437], [-1.93, -2.325, 16.202], [-3.256, -7.552, 16.486], [-4.503, -3.744, 16.414], [-5.775, -7.556, 16.484], [-1.95, -5.161, 16.791], [-4.51, -1.635, 17.476]]}, "structure_relaxed_in_r2scan": {"lattice_angstrom": [[-5.11, 0.0, 0.0], [-2.555, -7.665, 0.0], [3.182, 2.906, 29.394]], "species": ["Sc", "Ni", "Ni", "Ni", "Sc", "Ni", "Ni", "Ni", "Ni", "Sc", "Sc", "Sc", "B", "B", "B", "N", "N", "N", "N", "N", "N", "B", "B", "B", "B", "B", "B", "N", "N", "N", "N", "N", "N", "B", "B", "B", "B", "B", "B", "N", "N", "N", "N", "N", "N", "B", "B", "B", "B", "B", "B", "N", "N", "N", "N", "N", "N", "B", "B", "B", "B", "B", "B", "N", "N", "N", "N", "N", "N", "B", "B", "B", "B", "B", "B", "N", "N", "N", "N", "N", "N", "B", "B", "B", "B", "B", "B", "N", "N", "N", "N", "N", "N", "B", "B", "B", "B", "B", "B", "N", "N", "N", "N", "N", "N", "B", "B", "B", "B", "B", "B", "N", "N", "N", "N", "N", "N", "B", "B", "B", "Sc", "Sc", "Ni", "Ni", "Ni", "Ni", "Sc", "Ni", "Ni", "Ni", "Sc", "Ni", "Sc", "Ni", "Ni", "Ni", "Sc", "Ni", "Sc", "Ni", "Ni", "Ni", "Sc", "Ni"], "cartesian_positions_angstrom": [[-5.106, -0.929, -10.862], [-3.786, -6.289, -10.842], [-6.41, -6.288, -10.854], [-2.561, -2.476, -10.904], [-5.114, -3.879, -10.527], [-2.549, -0.382, -9.854], [-5.104, -5.732, -8.963], [-3.796, -2.31, -8.828], [-1.314, -2.307, -8.832], [-2.55, -4.752, -8.217], [-1.277, -0.05, -7.552], [-3.827, -0.051, -7.551], [-5.107, -2.547, -7.238], [-5.108, -5.143, -7.167], [-2.555, -2.513, -7.148], [-5.108, -3.846, -6.38], [-2.552, -6.385, -6.405], [-2.554, -3.756, -6.315], [-5.109, -1.358, -6.292], [-5.108, -6.341, -6.299], [-2.553, -1.301, -6.28], [-3.81, -3.839, -5.436], [-1.297, -3.83, -5.438], [-6.421, -6.368, -5.441], [-3.795, -6.369, -5.441], [-1.267, -1.291, -5.373], [-3.839, -1.292, -5.374], [-3.822, -5.107, -4.521], [-6.396, -5.101, -4.527], [-6.393, -7.659, -4.513], [-3.824, -7.659, -4.51], [-1.272, -2.564, -4.498], [-3.834, -2.568, -4.504], [-5.111, -5.108, -3.621], [-5.106, -2.563, -3.604], [-2.552, -5.106, -3.614], [-2.555, -2.563, -3.602], [-2.555, 0.007, -3.613], [0.003, 0.004, -3.608], [-5.11, -3.832, -2.71], [-5.11, -1.278, -2.71], [-2.555, -3.832, -2.71], [-2.555, -1.278, -2.71], [-5.11, -6.387, -2.71], [-2.555, -6.387, -2.71], [-3.832, -6.387, -1.807], [-3.832, -3.832, -1.807], [-6.387, -6.387, -1.807], [-1.278, -3.832, -1.807], [-1.278, -1.278, -1.807], [-3.832, -1.278, -1.807], [-3.832, -5.11, -0.903], [-3.832, -2.555, -0.903], [-6.387, -5.11, -0.903], [-1.278, -2.555, -0.903], [-1.278, 0.0, -0.903], [-3.832, 0.0, -0.903], [0.0, 0.0, 0.0], [-2.555, -5.11, 0.0], [-2.555, 0.0, 0.0], [-5.11, -5.11, 0.0], [-5.11, -2.555, 0.0], [-2.555, -2.555, 0.0], [-2.555, -6.387, 0.903], [-2.555, -3.832, 0.903], [-5.11, -6.387, 0.903], [-5.11, -3.832, 0.903], [-5.11, -1.278, 0.903], [-2.555, -1.278, 0.903], [-3.832, -1.278, 1.807], [-6.387, -6.387, 1.807], [-1.278, -1.278, 1.807], [-3.832, -6.387, 1.807], [-3.832, -3.832, 1.807], [-1.278, -3.832, 1.807], [-3.832, 0.0, 2.71], [-6.387, -5.11, 2.71], [-1.278, 0.0, 2.71], [-3.832, -5.11, 2.71], [-3.832, -2.555, 2.71], [-1.278, -2.555, 2.71], [-2.556, -2.552, 3.618], [-2.556, -0.008, 3.613], [-5.109, -2.553, 3.618], [0.001, -0.009, 3.617], [-2.554, -5.1, 3.616], [-5.111, -5.104, 3.616], [-2.553, -6.387, 4.5], [-2.551, -3.824, 4.521], [-5.111, -6.391, 4.501], [-5.111, -1.283, 4.525], [-2.554, -1.278, 4.521], [-5.107, -3.827, 4.52], [-3.831, -6.388, 5.397], [-6.388, -6.389, 5.409], [-3.829, -3.825, 5.426], [-1.273, -3.83, 5.431], [-3.832, -1.279, 5.432], [-1.28, -1.286, 5.433], [-3.828, -5.124, 6.296], [-3.837, -7.652, 6.301], [-6.385, -5.119, 6.321], [-1.275, -2.568, 6.337], [-3.831, -2.54, 6.334], [-6.394, -7.658, 6.327], [-5.098, -5.123, 7.197], [-5.102, -7.661, 7.207], [-2.554, -5.128, 7.215], [-0.026, -0.003, 7.224], [-2.556, -2.552, 7.26], [-5.106, -2.541, 7.26], [-5.034, -3.823, 8.101], [-2.518, -1.269, 8.12], [-2.586, -3.848, 8.12], [-5.095, -6.381, 8.136], [-2.59, -6.389, 8.143], [-5.178, -1.275, 8.16], [-3.824, -4.018, 8.885], [-3.851, -6.386, 8.958], [-1.318, -1.198, 8.977], [-3.824, -0.19, 9.393], [-6.286, -4.734, 9.466], [-3.515, -5.076, 10.535], [-3.901, -7.579, 10.584], [-1.749, -2.194, 10.98], [-7.09, -6.56, 11.659], [-4.39, -2.926, 11.829], [-1.925, -4.348, 12.255], [-3.123, -0.652, 12.372], [-0.53, -0.718, 12.592], [-4.618, -5.912, 12.621], [-1.934, -2.385, 13.467], [-7.079, -6.532, 14.23], [-5.76, -4.139, 14.392], [-1.938, -0.298, 14.476], [-3.221, -4.147, 14.366], [-4.416, -1.76, 14.73], [-4.483, -5.853, 15.457], [-1.884, -2.353, 16.238], [-3.236, -7.578, 16.512], [-4.476, -3.778, 16.465], [-5.731, -7.575, 16.516], [-1.923, -5.166, 16.825], [-4.478, -1.669, 17.49]]}}, {"contact_face": "(100)", "contact_strains_percent": [5.5, 5.5], "area_angstrom2": 26.1, "formula": "B40N40Ni15Sc10", "electron_barrier_eV": 3.77, "hole_barrier_eV": 2.01, "interface_energy_J_per_m2": 2.8, "rough_electron_barriers_at_the_semiconductors_upper_and_lower_faces_from_the_field_in_its_middle_eV": [3.96, 3.58], "k_mesh": [6, 6, 1], "largest_force_eV_per_angstrom": 0.339, "relaxation_settled": true, "thickest_mixed_layer_angstrom": 0.0, "contact_atoms": 25, "contact_atoms_over_3.6_angstrom_from_the_semiconductors": 15, "structure_from_the_learned_potential": {"lattice_angstrom": [[5.11, 0.0, 0.0], [0.0, 5.11, 0.0], [-2.27, 2.468, 32.69]], "species": ["Sc", "Ni", "Ni", "Sc", "Ni", "Ni", "Sc", "Sc", "B", "B", "N", "N", "N", "N", "B", "B", "B", "B", "N", "N", "N", "N", "B", "B", "B", "B", "N", "N", "N", "N", "B", "B", "B", "B", "N", "N", "N", "N", "B", "B", "B", "B", "N", "N", "N", "N", "B", "B", "B", "B", "N", "N", "N", "N", "B", "B", "B", "B", "N", "N", "N", "N", "B", "B", "B", "B", "N", "N", "N", "N", "B", "B", "B", "B", "N", "N", "N", "N", "B", "B", "B", "B", "N", "N", "N", "N", "B", "B", "Sc", "Ni", "Sc", "Ni", "Ni", "Sc", "Ni", "Ni", "Sc", "Ni", "Ni", "Sc", "Ni", "Ni", "Sc", "Ni", "Ni"], "cartesian_positions_angstrom": [[2.55, 5.009, -13.578], [1.248, 2.733, -12.673], [3.86, 2.734, -12.673], [-0.001, 5.005, -11.893], [2.557, 1.211, -11.535], [2.554, 3.807, -10.718], [-0.004, 2.406, -10.201], [2.552, 1.149, -9.251], [3.572, 3.891, -8.934], [1.528, 3.89, -8.935], [1.264, 2.609, -8.175], [3.839, 2.611, -8.176], [1.288, 5.065, -8.08], [3.817, 5.064, -8.076], [-0.003, 2.568, -7.263], [-0.0, -0.001, -7.243], [2.554, 2.573, -7.216], [2.552, 5.092, -7.148], [5.108, 1.287, -6.341], [-0.004, 3.826, -6.307], [2.554, 1.288, -6.306], [2.552, 3.817, -6.285], [3.841, 1.287, -5.413], [1.268, 1.288, -5.413], [3.842, 3.823, -5.399], [1.262, 3.824, -5.398], [3.833, 0.002, -4.517], [1.274, 0.003, -4.517], [1.273, 2.552, -4.504], [3.834, 2.552, -4.506], [2.555, 2.553, -3.608], [2.554, 0.002, -3.611], [5.108, 2.553, -3.606], [5.109, 0.002, -3.61], [2.555, 3.832, -2.71], [2.555, 1.278, -2.71], [5.11, 3.832, -2.71], [5.11, 1.278, -2.71], [3.832, 1.278, -1.807], [3.832, 3.832, -1.807], [1.278, 1.278, -1.807], [1.278, 3.832, -1.807], [3.832, 2.555, -0.903], [3.832, 5.11, -0.903], [1.278, 2.555, -0.903], [1.278, 5.11, -0.903], [0.0, 0.0, 0.0], [0.0, 2.555, 0.0], [2.555, 0.0, 0.0], [2.555, 2.555, 0.0], [0.0, 1.278, 0.903], [0.0, 3.832, 0.903], [2.555, 1.278, 0.903], [2.555, 3.832, 0.903], [1.278, 3.832, 1.807], [1.278, 1.278, 1.807], [3.832, 3.832, 1.807], [3.832, 1.278, 1.807], [1.278, 5.11, 2.71], [1.278, 2.555, 2.71], [3.832, 5.11, 2.71], [3.832, 2.555, 2.71], [2.558, 2.555, 3.612], [2.558, -0.002, 3.608], [-0.002, 2.555, 3.612], [-0.001, 0.004, 3.605], [5.107, 3.842, 4.506], [5.107, 1.272, 4.51], [2.556, 3.836, 4.512], [2.556, 1.271, 4.509], [1.276, 3.847, 5.406], [1.277, 1.266, 5.406], [3.833, 1.27, 5.414], [3.835, 3.841, 5.414], [1.274, 2.556, 6.278], [3.834, 2.555, 6.302], [1.277, 0.001, 6.313], [3.834, 5.111, 6.336], [2.543, 2.557, 7.179], [0.011, 2.555, 7.188], [5.103, 5.112, 7.26], [2.568, 5.11, 7.268], [2.517, 1.302, 8.114], [2.518, 3.812, 8.118], [0.044, 1.279, 8.128], [0.043, 3.832, 8.128], [1.283, 1.509, 8.877], [1.283, 3.6, 8.877], [3.835, 2.554, 9.379], [1.398, 2.554, 10.549], [0.393, 0.0, 11.062], [2.87, 1.295, 11.897], [2.865, 3.815, 11.905], [0.1, 2.551, 12.727], [4.164, 0.005, 13.463], [1.567, 0.007, 13.478], [2.723, 2.551, 14.267], [0.282, 1.268, 15.133], [0.283, 3.841, 15.11], [2.848, -0.008, 15.916], [1.567, 2.567, 16.728], [4.099, 2.568, 16.709], [0.289, -0.113, 17.55], [2.843, 3.864, 18.38], [2.841, 1.3, 18.337]]}, "structure_relaxed_in_r2scan": {"lattice_angstrom": [[5.11, 0.0, 0.0], [0.0, 5.11, 0.0], [-2.219, 2.613, 32.566]], "species": ["Sc", "Ni", "Ni", "Sc", "Ni", "Ni", "Sc", "Sc", "B", "B", "N", "N", "N", "N", "B", "B", "B", "B", "N", "N", "N", "N", "B", "B", "B", "B", "N", "N", "N", "N", "B", "B", "B", "B", "N", "N", "N", "N", "B", "B", "B", "B", "N", "N", "N", "N", "B", "B", "B", "B", "N", "N", "N", "N", "B", "B", "B", "B", "N", "N", "N", "N", "B", "B", "B", "B", "N", "N", "N", "N", "B", "B", "B", "B", "N", "N", "N", "N", "B", "B", "B", "B", "N", "N", "N", "N", "B", "B", "Sc", "Ni", "Sc", "Ni", "Ni", "Sc", "Ni", "Ni", "Sc", "Ni", "Ni", "Sc", "Ni", "Ni", "Sc", "Ni", "Ni"], "cartesian_positions_angstrom": [[2.542, 4.868, -13.474], [1.24, 2.589, -12.605], [3.865, 2.59, -12.603], [-0.009, 4.842, -11.713], [2.552, 1.093, -11.483], [2.55, 3.725, -10.717], [-0.001, 2.315, -10.09], [2.553, 1.113, -9.219], [3.665, 3.904, -8.968], [1.44, 3.904, -8.969], [1.266, 2.613, -8.182], [3.839, 2.612, -8.182], [1.278, 5.065, -8.081], [3.831, 5.067, -8.081], [-0.003, 2.56, -7.259], [-0.001, 0.008, -7.242], [2.553, 2.58, -7.231], [2.554, 5.085, -7.155], [5.106, 1.291, -6.334], [0.008, 3.828, -6.317], [2.56, 1.29, -6.319], [2.553, 3.818, -6.29], [3.84, 1.286, -5.41], [1.271, 1.287, -5.42], [3.849, 3.823, -5.417], [1.267, 3.825, -5.404], [3.836, -0.006, -4.517], [1.277, 0.006, -4.515], [1.278, 2.553, -4.508], [3.836, 2.56, -4.509], [2.557, 2.552, -3.608], [2.557, 0.002, -3.611], [5.112, 2.552, -3.608], [5.111, 0.001, -3.609], [2.555, 3.832, -2.71], [2.555, 1.278, -2.71], [5.11, 3.832, -2.71], [5.11, 1.278, -2.71], [3.832, 1.278, -1.807], [3.832, 3.832, -1.807], [1.278, 1.278, -1.807], [1.278, 3.832, -1.807], [3.832, 2.555, -0.903], [3.832, 5.11, -0.903], [1.278, 2.555, -0.903], [1.278, 5.11, -0.903], [0.0, 0.0, 0.0], [0.0, 2.555, 0.0], [2.555, 0.0, 0.0], [2.555, 2.555, 0.0], [0.0, 1.278, 0.903], [0.0, 3.832, 0.903], [2.555, 1.278, 0.903], [2.555, 3.832, 0.903], [1.278, 3.832, 1.807], [1.278, 1.278, 1.807], [3.832, 3.832, 1.807], [3.832, 1.278, 1.807], [1.278, 5.11, 2.71], [1.278, 2.555, 2.71], [3.832, 5.11, 2.71], [3.832, 2.555, 2.71], [2.557, 2.552, 3.612], [2.558, -0.002, 3.608], [-0.001, 2.562, 3.611], [-0.002, 0.001, 3.607], [5.102, 3.841, 4.514], [5.102, 1.276, 4.506], [2.56, 3.835, 4.511], [2.56, 1.27, 4.513], [1.277, 3.845, 5.404], [1.274, 1.266, 5.401], [3.834, 1.265, 5.422], [3.831, 3.847, 5.425], [1.27, 2.555, 6.272], [3.833, 2.555, 6.318], [1.279, 0.002, 6.311], [3.832, 5.112, 6.348], [2.534, 2.556, 7.183], [0.017, 2.556, 7.189], [5.108, 5.11, 7.258], [2.559, 5.11, 7.267], [2.516, 1.296, 8.119], [2.517, 3.815, 8.12], [0.037, 1.275, 8.133], [0.038, 3.836, 8.134], [1.278, 1.512, 8.856], [1.278, 3.597, 8.856], [3.834, 2.556, 9.346], [1.44, 2.554, 10.538], [0.528, -0.006, 11.104], [2.891, 1.306, 11.937], [2.895, 3.809, 11.935], [0.148, 2.546, 12.756], [4.245, 0.002, 13.445], [1.643, 0.002, 13.508], [2.775, 2.558, 14.31], [0.333, 1.249, 15.145], [0.332, 3.843, 15.11], [2.927, -0.002, 15.93], [1.608, 2.562, 16.726], [4.146, 2.563, 16.694], [0.361, -0.125, 17.543], [2.894, 3.824, 18.383], [2.892, 1.284, 18.306]]}}], "notes_on_the_results": {"notes": ["the search could add or remove atoms at the chemical potentials given, as if from a reservoir, and the interface energy includes what that gained; had the two crystals been their only source, with pure elements left over, the same cells would give 3.10 J/m², or less if those elements reacted in turn"]}, "run_times": ["structure search with the learned potential PET-MAD, 2 runs (105 to 144 atoms): 623 to 892 s each on 16 vCPUs (AMD EPYC, Intel Xeon).", "r²SCAN relaxation in our DFT code, 2 runs (105 to 144 atoms): 176 to 377 s each on 16 vCPUs (AMD EPYC).", "r²SCAN single point in our DFT code (144 atoms): 604 s on 16 vCPUs (AMD EPYC).", "r²SCAN single point in our DFT code (105 atoms): 75 s on 16 vCPUs (AMD EPYC)."]}